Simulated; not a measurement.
{"formula": "ScHfPt4Al2", "space_group": "P-6m2", "property": "Bader charges", "method": {"name": "r²SCAN, with Bader's analysis of the density", "program": "our DFT code", "known_error": "In our tests on over 100 crystals, our DFT code's and VASP's mean charges of an element differed by 0.01 e in the median, and by about 0.3 e at most, in perchlorates, where our DFT code's match a calculation with all the electrons."}, "notes": ["Sites are numbered by element in the order of the structure's list, and are given only where an element's atoms differ by 0.05 e or more.", "A Bader charge is not an oxidation state: in a salt it's usually smaller, and in an alloy it also counts how the atoms share the space.", "Our own script averages the atoms' charges, and gives any maximum of the density on a bond between two like atoms of a non-metal or metalloid to those atoms.", "Electrons between the atoms, as in an electride, count as an atom's unless the density has a maximum there.", "The values leave out spin–orbit coupling."], "structure": {"cell": {"a": 4.242, "c": 8.704}, "sites": [["Sc", "1a", 0, 0, 0], ["Hf", "1d", "1/3", "2/3", 0.5], ["Pt", "2g", 0, 0, 0.3405], ["Pt", "2h", "1/3", "2/3", 0.1639], ["Al", "2i", "2/3", "1/3", 0.2438]], "relaxed_in": "r²SCAN", "starting_structure": "a calculated one from the Open Quantum Materials Database"}, "values": {"mean_charges_e": {"Sc": 1.73, "Hf": 1.96, "Pt": -1.92, "Al": 2.01}, "charges_of_unlike_sites_e": {"Pt1": -1.88, "Pt2": -1.97}, "mean_basin_volumes_Å3": {"Sc": 10.3, "Hf": 13.0, "Pt": 24.9, "Al": 6.3}}, "ground_state": {"method": "r²SCAN", "program": "our DFT code", "energy_above_hull_meV_per_atom": 10, "magnetic_order": "none"}, "run_times": {"this_property": ["Our DFT code, r²SCAN single point with Bader charges (8 atoms, 864 k-points): 30 s on 4 vCPUs (AMD EPYC)."]}}